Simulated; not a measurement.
{"formula": "Ti6IrGa3", "space_group": "P2_1/m", "property": "magnetic ground state among collinear orders", "method": {"name": "r²SCAN", "program": "dft", "known_error": "On metals with no moment on V to Ni or in an f shell in our tests, it told rightly whether a magnet has a net moment or is an antiferromagnet in 4 of 7, gave moments to 7 of 18 that have no magnetic order, and made weak magnets' moments several times too large. Its competing phases and elements may have used any of our builds. Put on one zero, their energies agreed within 0.13 meV per atom in nine of ten, but about one magnetic run in fifty ended in another state."}, "notes": ["The moments are spins alone, and a site's is that within a sphere whose radius is about 0.4 of its atom's shortest bond.", "A label such as Ti1 counts that element's sites, in the structure's order.", "The values with spin–orbit coupling rest on a further run, with no atom moved and the spins started along c. All the others leave it out.", "r²SCAN can give a metal moments that are too large, or that the real one lacks, and can choose the wrong order."], "caution": "Some of these results are doubtful; see the notes after them.", "structure": {"cell": {"a": 7.616, "b": 4.506, "c": 9.594, "beta": 108.47}, "sites": [["Ti", "2e", 0.0403, 0.25, 0.4162], ["Ti", "2e", 0.2528, 0.25, 0.0087], ["Ti", "2e", 0.3468, 0.25, 0.3063], ["Ti", "2e", 0.4314, 0.25, 0.6134], ["Ti", "2e", 0.6493, 0.25, 0.2038], ["Ti", "2e", 0.843, 0.25, 0.8153], ["Ir", "2e", 0.5476, 0.25, 0.9018], ["Ga", "2e", 0.1384, 0.25, 0.7141], ["Ga", "2e", 0.725, 0.25, 0.5195], ["Ga", "2e", 0.9627, 0.25, 0.12]], "relaxed_in": "r²SCAN", "starting_structure": "a calculated one from the Alexandria database"}, "values": {"magnetic_order": "ferrimagnetic", "kind_of_order_is_decided_in_this_method": true, "net_moment_μB_per_formula_unit": 0.22, "magnetisation_T": 0.016, "site_moments_μB": {"Ti1": -0.6, "Ti2": -0.07, "Ti3": 0.71, "Ti4": 0.1, "Ti5": -0.04, "Ti6": 0.08}, "spin_polarisation_at_fermi_level_percent": -28, "with_spin_orbit": {"sizes_of_spin_moments_μB": {"Ti": {"from": 0.04, "to": 0.71}}, "net_spin_moment_μB_per_formula_unit": 0.22}, "without_it_on_the_same_k_points": {"sizes_of_spin_moments_μB": {"Ti": {"from": 0.04, "to": 0.71}}, "net_spin_moment_μB_per_formula_unit": 0.21}, "list_of_orders": [{"order": "the ground state's order (spins opposed in all of the Ti1–Ti3 pairs at 2.85 Å, none of the Ti1–Ti1 pairs at 2.94 Å, none of the Ti3–Ti3 pairs at 4.34 Å and none at 6.92 Å)", "energy_meV_per_magnetic_atom": 0}, {"order": "spins opposed in all of the Ti1–Ti3 pairs at 2.85 Å, none of the Ti1–Ti1 pairs at 2.94 Å, all of the Ti3–Ti3 pairs at 4.34 Å and none at 6.92 Å", "energy_meV_per_magnetic_atom": 5.3}, {"order": "spins opposed in all of the Ti1–Ti3 pairs at 2.85 Å, none of the Ti1–Ti1 pairs at 2.94 Å, none of the Ti3–Ti3 pairs at 4.34 Å and all at 6.92 Å", "energy_meV_per_magnetic_atom": 9.1}]}, "ground_state": {"method": "r²SCAN", "program": "dft", "energy_above_hull_meV_per_atom": 71}, "notes_on_the_results": {"notes": ["By their coarse meshes of k-points, the list's energies can be several meV off.", "The polarisation is averaged over about 0.1 eV, and is negative since it favours the minority spin.", "Spins are opposed in all of the Ti1–Ti3 pairs at 2.85 Å and in none of the Ti1–Ti1 pairs at 2.94 Å.", "This is the lowest state found from 22 collinear starts. The list's distances and energies, per magnetic atom, are from rougher runs with fewer k-points, on the structure relaxed from parallel spins. Some spins of a parallel start turned over by themselves, so there is no relaxed parallel state to compare with. The list leaves out further states, from +11.2 up. The atoms that count as magnetic here are 1/3 of the Ti."]}}